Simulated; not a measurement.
{"property": "adsorption energy", "adsorbate": "SiMe3(NC4H8)", "adsorbate_name": "trimethyl(pyrrolidino)silane", "adsorbate_formula": "C7H17NSi", "surface": "dried amorphous SiO₂, with strained, exposed Si and 1.4 free OH per nm²", "series": ["Adsorption of trimethylsilyl compounds, Me3SiX, on dried amorphous SiO₂, with strained, exposed Si and 1.4 free OH per nm², changing the group X", "Adsorption of SiMe3(NC4H8) on amorphous SiO₂, changing how the surface is ended"], "definition": "The energy of the slab with one adsorbate, less those of the relaxed clean slab and the free adsorbate, so that a negative one means binding. It has no zero-point, thermal or spin–orbit term.", "method": "Plane-wave PAW DFT, with a dipole correction and Gaussian smearing of 0.01 eV, extrapolated to none. r²SCAN+rVV10 relaxed the slabs at a cutoff of 570 eV with the Γ point. rev-vdW-DF2, RPBE-D3, HSE06-D3 and ωB97M-V are self-consistent single points on those structures, at 510 eV (570 for ωB97M-V). D3 is the dftd3 library's, with zero damping for RPBE and Becke–Johnson damping for HSE06. The free adsorbate is in a box, at Γ, relaxed from a conformer that the learned potential OrbMol chose. The DFT code's cutoffs are the middle of a smooth edge, and its single points have its search for lower electronic states. The slab's runs have no spin, and that with the adsorbate was tested for a magnetic state.", "slab": "The slab was cut from a glass that the learned potential PET-MAD-S 1.6 quenched from the melt, and that r²SCAN+rVV10 relaxed to zero stress. Its lower part is held, and the cut bonds there are capped with H or OH. That potential chose which silanols to condense, and annealed the top, and r²SCAN+rVV10 then chose among several forms. Its cell has 58 O, 29 Si and 8 H, and one adsorbate on one side, which is 0.69 per nm².", "search": "The learned potential PET-MAD with D3 and another learned potential proposed poses from 240 starts and 48 further moves. DFT took a few steps in 10 trials, and went on to relax 5. The search was for the whole molecule, and didn't look for its reactions, whose products may lie much lower. Starts were put in contact, so a barrier may lie between the gas and a structure here.", "known_errors": "Against 14 measured energies of small molecules on hydroxylated silica, r²SCAN+rVV10 failed our check. It missed them by 0.51 eV on average (95% of their mean), mostly binding too strongly, and changes between like cases by 0.30 eV (326%). The other methods' errors in the energies were 83% in rev-vdW-DF2, 78% in RPBE-D3, 101% in HSE06-D3 and 93% in ωB97M-V. All but one of those cases set a powder against the best site of a small patch of glass, which has deep hollows and strained Si. They leave out additions across a Si–O bond, by a rule made after the first results. On quartz, the one crystal, r²SCAN+rVV10's error was 5%. None of those adsorbates had Si. In 76 adsorptions of molecules on silicon and, less often, its oxide and nitride, mostly weak ones, the mean differences from our values corrected to CCSD(T) were 8% (0.05 eV) for r²SCAN+rVV10, 10% for rev-vdW-DF2, 12% for ωB97M-V, 15% for RPBE-D3 and 17% for HSE06-D3. In 70 random cases, two searches that were at least as thorough as this one differed by over 0.05 eV in five (by up to 1.2 eV, or about 50%), and in a sixth only one of them found a minimum with the molecule whole. So a lower structure is missed in a few per cent or more. In 25 cases, 1.3 to 2 times the area moved the energy by 0.02 eV on average (1%), and 0.19 at most. In 27 cases on nine crystalline faces, a slab half as thick again moved it by 0.01 eV on average (1%) and 0.08 at most, but on rutile TiO₂(110) the thickness moved it by up to 0.3 eV (12%). ", "notes": ["This is one patch of 1.5 nm² of one glass, whose sites differ from each other and from other patches'. It has strained small rings, and hollows about 5 Å deep. Its two silanols are a vicinal pair, with no hydrogen bond. One top Si is strongly flattened, and may be unusually reactive.", "The energies here count from a higher, metastable form.", "Relaxed again without the slab, the molecule ended 0.01 eV below its first form in r²SCAN+rVV10, and the energies count from that lower one, which needn't be the lower in the other functionals."], "in_r²SCAN+rVV10": {"geometry": {"about": "A bond here is a distance within 0.4 Å of the sum of two covalent radii, or 0.3 Å with H.", "binding": "Its N is bonded to 1 Si of the surface.", "bonds_to_the_surface": {"adsorbate N (which had bonds to 2 C and 1 Si) to surface Si (which had bonds to 4 O)": {"ang": [1.96], "bond_index_ICOBI": [0.54]}}, "height_of_its_lowest_C_over_the_outermost_O_ang": -0.02, "its_most_changed_bonds_free_and_adsorbed_ang": {"Si–N": [[1.724, 1.861]], "C–N": [[1.47, 1.527], [1.464, 1.521]], "C–H": [[1.098, 1.084], [1.103, 1.092], [1.093, 1.083], [1.093, 1.088]]}, "angles_free_and_adsorbed_deg": {"at its bonded N": [[110.1, 122.1, 123.7], [100.6, 108.6, 109.5]]}, "largest_move_in_the_slab_but_for_H_ang": {"O": 0.32}, "shortest_distance_to_its_periodic_images_ang": 5.46}, "parts_of_the_energy_eV": {"straining_the_slab": 1.32, "straining_the_adsorbate": 0.48, "between_its_periodic_images_without_the_slab": 0.0, "joining_the_two_in_those_shapes": -3.71}, "rVV10's_term_within_the_whole_eV": -0.62, "bader_charges_e": {"net_on_the_adsorbate's_atoms": 0.08, "at_its_closest_bonds_before_and_after": {"adsorbate N (which had bonds to 2 C and 1 Si)": [-1.51, -1.57], "surface Si (which had bonds to 4 O)": [3.31, 3.31]}}, "dipole_of_the_free_adsorbate_debye": 0.63, "shift_of_the_vacuum_level_on_adsorption_eV": -1.17, "other_relaxed_structures": [{"binding": "No atom of it is within bonding distance of the surface. It accepts 1 hydrogen bond.", "energy_from_the_same_zero_eV": -1.13}], "structure": {"about": "In Å, from the slab's nearest atom, with z along the outward normal.", "cell_ang": [[12.048, 0.0, 0.0], [-0.184, 12.041, 0.0], [0.0, 0.0, 34.0]], "adsorbate": ["Si 1.83 0.95 2.45", "C 3.21 1.11 1.22", "H 3.99 1.74 1.64", "H 3.67 0.14 1.00", "H 2.88 1.53 0.27", "C 0.94 2.55 2.77", "H 0.58 3.03 1.87", "H 0.06 2.39 3.41", "H 1.60 3.23 3.31", "C 2.54 0.36 4.07", "H 3.07 1.21 4.51", "H 1.80 0.03 4.80", "H 3.27 -0.44 3.94", "C 0.04 -2.64 2.04", "C -1.03 -1.86 2.82", "C -0.58 -0.39 2.77", "N 0.62 -0.33 1.83", "C 1.23 -1.70 2.05", "H 0.28 -3.60 2.49", "H -0.28 -2.83 1.01", "H -2.02 -1.99 2.38", "H -1.08 -2.20 3.85", "H -1.34 0.30 2.42", "H -0.25 -0.06 3.76", "H 1.68 -1.71 3.05", "H 1.99 -1.91 1.31"], "nearest_atoms_of_the_slab": ["Si 0.00 0.00 0.00", "H 2.48 3.94 1.36", "O 0.94 -1.32 -0.58", "O -0.73 1.48 0.54", "O 0.95 1.03 -0.98", "O -1.54 -0.80 0.03", "O -1.77 3.81 0.76", "O 3.09 -2.96 -0.99", "O 2.81 4.84 1.37", "O 0.38 5.61 0.66", "O -3.26 1.14 0.43", "Si 2.12 -1.79 -1.59", "O 2.85 -4.68 0.88", "O 2.40 2.62 -2.54", "Si -2.05 2.29 0.15", "O 4.76 1.47 -2.20", "O 5.64 -0.86 -1.18", "O 3.14 -0.60 -2.01", "O -4.38 -1.35 0.44", "Si 4.01 -3.92 -0.07", "O -1.81 -5.62 1.11", "Si -3.13 -0.41 -0.16", "Si 1.05 1.74 -2.41", "Si -1.18 5.28 0.28", "Si 4.00 2.84 -2.68", "Si 4.68 -0.16 -2.29", "Si 1.98 5.91 0.46", "O 5.27 -2.94 0.43"]}}, "orbital_levels_from_the_vacuum_eV": {"about": "A thin slab's edges differ from a thick crystal's, and may be those of either face. An empty level within 1.2 eV of the vacuum is left out.", "r²SCAN+rVV10": {"clean_slab_over_the_whole_zone": {"highest_filled": -8.0, "lowest_empty": -2.19}, "free_adsorbate": {"highest_filled": -4.74}, "with_the_adsorbate_on_the_mesh": {"highest_filled": -6.39, "shares_of_those_on_the_adsorbate": [0.02]}}, "HSE06": {"clean_slab_over_the_whole_zone": {"highest_filled": -8.93, "lowest_empty": -2.01}, "free_adsorbate": {"highest_filled": -5.45}, "with_the_adsorbate_on_the_mesh": {"highest_filled": -7.28, "shares_of_those_on_the_adsorbate": [0.02]}}}, "runs_below": "They are those on the slab with its adsorbate, and any that ran out of memory. The references' had like inputs, and are left out with their warnings. The first steps were stopped after six on purpose, which the DFT code can call a failure.", "run_times": ["run in the DFT code that needed more memory, 7 runs: 47 to 335 s each on 8 vCPUs (AMD EPYC, Intel Xeon).", "relaxations with a learned potential, and not DFT (121 atoms): 70 s on one shared H100.", "search for poses with the learned potential PET-MAD-S 1.6.0 and D3 (121 atoms): 1,879 s on 16 vCPUs (AMD EPYC).", "r²SCAN+rVV10 first steps from several poses in the DFT code, 3 runs (121 atoms): 147 to 377 s each on 8 vCPUs (AMD EPYC).", "r²SCAN+rVV10 relaxation, 5 runs (121 atoms): 26 to 526 s each on 8 vCPUs (AMD EPYC, Intel Xeon).", "r²SCAN+rVV10 single point, 3 runs (121 atoms): 70 to 119 s each on 16 vCPUs (AMD EPYC, Intel Xeon).", "rev-vdW-DF2 and RPBE single points (121 atoms): 50 s on 8 vCPUs (AMD EPYC).", "HSE06 single point (121 atoms): 539 s on 8 vCPUs (Intel Xeon).", "ωB97M-V single point (121 atoms): 638 s on 16 vCPUs (Intel Xeon)."]}